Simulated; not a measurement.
{"formula": "V12Co", "space_group": "R-3m", "property": "magnetic ground state among collinear orders", "method": {"name": "r²SCAN", "program": "dft", "known_error": "On metals of V to Ni other than oxides and halides in our tests, it told rightly whether a magnet has a net moment or is an antiferromagnet in 82 of 96, made strong magnets' net moments 14% too large on average, and gave moments to 13 of 22 that have no magnetic order. Its competing phases and elements may have used any of our builds. Put on one zero, their energies agreed within 0.13 meV per atom in nine of ten, but about one magnetic run in fifty ended in another state."}, "notes": ["The moments are spins alone, and a site's is that within a sphere whose radius is about 0.4 of its atom's shortest bond.", "A label such as V1 counts that element's sites, in the structure's order.", "The polarisation is averaged over about 0.1 eV.", "Moments that are too large can reverse the polarisation's sign, as they do in iron.", "r²SCAN puts the magnetic metals Cr, Fe and Co too low in energy beside many of their compounds, so one that has been made can seem unstable, most of all where that element is among its competing phases.", "In our tests r²SCAN made most magnetic metals' net moments too large, a few by over half. A weak moment can be several times too large, and even a large one may not be real."], "caution": "Some of these results are doubtful; see the notes after them.", "structure": {"cell": {"a": 4.809, "c": 26.233}, "sites": [["V", "6c", 0, 0, 0.1673], ["V", "6c", 0, 0, 0.3505], ["V", "6c", 0, 0, 0.4564], ["V", "18h", 0.165, 0.835, 0.7417], ["Co", "3a", 0, 0, 0]], "relaxed_in": "r²SCAN", "starting_structure": "a calculated one from the Open Quantum Materials Database"}, "values": {"magnetic_order": "ferrimagnetic", "kind_of_order_is_decided_in_this_method": true, "net_moment_μB_per_formula_unit": 0.48, "magnetisation_T": 0.032, "site_moments_μB": {"V1": 1.16, "V2": 0.38, "V3": -0.96, "V4": -0.15, "Co": 0.76}, "spin_polarisation_at_fermi_level_percent": 35, "list_of_orders": [{"order": "the ground state's order (spins opposed in all of the V1–V3 pairs at 3.00 Å)", "energy_meV_per_magnetic_atom": 0}, {"order": "no moments", "energy_meV_per_magnetic_atom": 37}, {"order": "another order (0.1 μB on V and 0.5 μB on Co)", "energy_meV_per_magnetic_atom": 37}]}, "ground_state": {"method": "r²SCAN", "program": "dft", "energy_above_hull_meV_per_atom": 101}, "notes_on_the_results": {"notes": ["By their coarse meshes of k-points, the list's energies can be several meV off.", "Spins are parallel out to 2.78 Å, and opposed in all of the V1–V3 pairs at 3.00 Å and in all of the Co–V3 pairs at 4.26 Å. That leaves out the V atoms with smaller moments.", "This is the lowest state found from 72 collinear starts. The list's distances and energies, per magnetic atom, are from rougher runs with fewer k-points, on the structure relaxed from parallel spins. Some spins of a parallel start turned over by themselves, so there is no relaxed parallel state to compare with. The atoms that count as magnetic here are 1/3 of the V and all of the Co."]}}